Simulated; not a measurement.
{"formula": "ZnTe", "space_group": "F-43m", "property": "point defect", "of": {"defect": "interstitial Zn"}, "method": {"name": "HSE06 supercell at one k-point, with the atoms relaxed from where r²SCAN+rVV10 left them after a search in PBEsol, and corrected for its size, with r²SCAN+rVV10's changes of energy in a larger supercell of 128 atoms", "program": "VASP 6.6.1, with our DFT code for the band gap and the permittivities, and pydefect 0.10.1 for the correction", "known_error": "This sort of defect wasn't checked systematically, but donors' levels deeper than 0.1 eV were 0.3 eV from measured ones on average, and anion vacancies' 0.5 eV; those tests had no larger supercell and no relaxation in the hybrid."}, "notes": ["Charges from +2 to −2 were calculated, in a supercell of 54 atoms whose images lie 12.9 Å apart. There, at one mean-value k-point, away from Γ, VASP relaxed twelve defect structures with PBEsol, and then, with r²SCAN+rVV10, the best at each charge that the defect held. A relaxation stops, often at its first step in the second functional, once it is predicted to gain under 4 meV more in the first or 8 meV in the second, and that gain is counted. One that runs out of steps may have up to 50 meV left. The size correction (after Kumagai and Oba) uses a static permittivity of 10.3.", "Each charge's spin was chosen in PBEsol, at a k-point that splits degenerate levels, so a higher one may be the true one. Only the nearest neighbours are listed, so longer bonds may be left out.", "The remaining notes are on the crystal's structure and ground state.", "The gap in r²SCAN+rVV10 is typically 20 to 30% too narrow, by our tests.", "With spin–orbit coupling a gap in r²SCAN+rVV10 is usually too narrow, so it needn't be nearer the real one than the gap without."], "caution": "Some of these results are doubtful; see the notes after them.", "values": {"host_band_gap_eV": 2.32, "stable_charges": [2, 1, 0], "transition_levels": [{"charges": "+2/+1", "above_valence_band_eV": 1.14, "below_conduction_band_eV": 1.18}, {"charges": "+1/0", "above_valence_band_eV": 1.36, "below_conduction_band_eV": 0.96}], "capture_of_a_carrier": {"charge_before": 2, "captures": "electron", "zero_phonon_line_eV": 1.18, "relaxation_energy_eV": 0.33, "mean_phonon_energy_meV": null, "huang_rhys_factor": null, "classical_barrier_to_nonradiative_capture_eV": null, "emission_peak_if_radiative_eV": 0.85, "emission_width_at_300_K_eV": 0.31}}, "structure": {"cell": {"a": 6.082}, "sites": [["Zn", "4a", 0, 0, 0], ["Te", "4c", 0.25, 0.25, 0.25]], "relaxed_in": "r²SCAN+rVV10", "starting_structure": "a measured one from the Crystallography Open Database"}, "ground_state": {"method": "r²SCAN+rVV10", "program": "our DFT code", "energy_above_hull_meV_per_atom": 0, "magnetic_order": "none"}, "notes_on_the_results": {"notes": ["VASP then relaxed the perfect cell and five of the defect's structures in HSE06, on the same lattice but without dispersion forces. The perfect cell's atoms hardly moved. The valence-band top is the perfect cell's highest level, moved by r²SCAN's step from its k-point to the true top, and the gap of 2.3 eV is HSE06's by our DFT code. These values leave out spin–orbit coupling, which narrows the ground state's gap by 0.28 eV.", "With r²SCAN+rVV10, VASP also relaxed the states that are stable or nearly so in a larger supercell, of 128 atoms whose images lie 17.2 Å apart, and corrected them likewise. That changed their energies by −0.04 eV at +2, −0.01 eV at +1 and −0.01 eV at 0. HSE06 wasn't run in that cell, and its energies at those charges are given the same changes.", "As the Fermi level rises through the gap, the defect's charge goes from +2 to +1, then 0. (+2/+1) lies 1.14 eV above the valence-band top and 1.18 eV below the conduction-band bottom. (+1/0) lies 1.36 eV above the valence-band top and 0.96 eV below the conduction-band bottom. No negative state was found to be stable in the gap.", "Counting from the valence-band top, the study from r²SCAN+rVV10's energies, in the same gap, has (+2/+1) at 0.97 eV; (+1/0) at 1.19 eV.", "At a charge of +2, it has 4 Te at 2.67 Å and 6 Zn at 3.13 to 3.18 Å. At a charge of +1, with one unpaired electron and 48% of the atoms' spin on one Zn, it has 4 Zn at 2.73 Å and 6 Te at 3.04 to 3.10 Å. At a charge of 0, it has 4 Zn at 2.62 to 2.68 Å and 6 Te at 3.07 to 3.18 Å.", "The defect's own relaxation in HSE06 gained 0.00 eV at +2, 0.01 eV at +1, 0.01 eV at 0, 0.02 eV at −1 and 0.02 eV at −2.", "At a charge of +2 the defect can capture an electron from the conduction-band bottom, which frees 1.18 eV. The atoms then rearrange, by 21.6 amu^½ Å in mass-weighted distance, and give 0.33 eV to phonons, so the emission peaks at 0.85 eV. Of that relaxation, 0.03 eV is the correction for the cell's size, mostly for the ions' polarisation beyond it. The motion and its forces are only those within the cell. An atom moves by 1.5 Å or more, so that distance is too long if a like site lies nearer. By the forces that set off that motion, the phonons' mean energy is 13 meV, and so the Huang–Rhys factor is 26. That makes the band 0.15 eV wide at half its height in the cold, and 0.31 eV at 300 K. The two states' parabolas cross 0.55 eV up, which is the classical barrier to capture without light. Any error in HSE06's gap passes into these energies. One pair of parabolas doesn't describe so long a move, so the phonons' energy, the Huang–Rhys factor and the barrier can't be trusted. In our one test, HSE06 put the emission of C in GaN 0.6 eV too low.", "The charge +1 is stable by only 0.11 eV, which is within this method's error, so it may not be stable at all."]}, "run_times": {"this_property": ["Our DFT code, r²SCAN single point, 2 runs (2 atoms): 4 s (6×6×6 k-mesh) and 5 s (9×9×9 k-mesh) on 4 vCPUs (AMD EPYC).", "Our DFT code, r²SCAN single point with band energies, 3 runs (2 atoms): from 3 s (6×6×6 k-mesh, bands at 9 k-points) to 4 s (6×6×6 k-mesh, bands at 45 k-points) on 4 vCPUs (AMD EPYC), summing to 10 s.", "Our DFT code, HSE06 single point with band energies (2 atoms, 6×6×6 k-mesh, bands at 3 k-points): 14 s on 16 vCPUs (AMD EPYC).", "Our DFT code, r²SCAN DFPT Γ-point phonons, permittivity and Born charges with their ground state (2 atoms, 7×7×7 k-mesh, 7×7×7 k-mesh for the density and further k-points of its own for the field's response): 13 s on 4 vCPUs (AMD EPYC).", "pydefect, finite-size charge corrections, 21 runs: 2 to 3 s each on 4 vCPUs (AMD EPYC), summing to 52 s.", "Its runs, timed or not, include those on the perfect crystal, and the semilocal search for the defect's structures."]}}